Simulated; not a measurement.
{"formula": "Li4AuI5", "space_group": "R3m", "property": "refractive index and optical absorption", "method": {"name": "r²SCAN+rVV10 by independent particles, moved to HSE06's gap, without excitons, local fields, phonons or spin–orbit coupling", "program": "dft", "known_error": "In our tests on 54 crystals with direct gaps over 1.2 eV, it missed the refractive index measured below the gap by 3% on average, while Abbe numbers were about a quarter too high, and absorption near the edge was often only half the measured."}, "notes": ["If p, d or f levels of Au and I form a band edge, spin–orbit coupling mixes them, which can shrink the spread between polarisations.", "The onsets share the error of HSE06's gap. In our tests on 150 semiconductors to which it gave 1 to 4 eV, HSE06 missed the measured gap by 0.3 eV on average, and was up to about 1 eV too narrow in ionic ones.", "The remaining notes are on the crystal's structure and ground state.", "In our tests on compounds of Rh, Ir, Pd, Pt or Au with oxygen or a halogen, the gap in r²SCAN+rVV10 was typically 30 to 50% narrower than HSE06's, which may itself be too wide.", "With spin–orbit coupling a gap in r²SCAN+rVV10 is usually too narrow, so it needn't be nearer the real one than the gap without."], "caution": "Some of these results are doubtful; see the notes after them.", "structure": {"cell": {"a": 4.527, "c": 54.523}, "sites": [["Li", "3a", 0, 0, 0], ["Li", "3a", 0, 0, 0.1997], ["Li", "3a", 0, 0, 0.3994], ["Li", "3a", 0, 0, 0.5999], ["Au", "3a", 0, 0, 0.7998], ["I", "3a", 0, 0, 0.0506], ["I", "3a", 0, 0, 0.2504], ["I", "3a", 0, 0, 0.4498], ["I", "3a", 0, 0, 0.6505], ["I", "3a", 0, 0, 0.8513]], "relaxed_in": "r²SCAN+rVV10", "starting_structure": "a calculated one from the Alexandria database"}, "values": {"refractive_index_at_long_wavelengths": 1.97, "electronic_permittivity": 3.86, "refractive_index_at_589_nm": 2.16, "refractive_index_at_589_nm_by_polarisation": {"across c": 2.23, "along c": 1.99}, "birefringence_at_long_wavelengths": 0.057, "birefringence_at_589_nm": 0.243, "abbe_number": null, "onset_of_direct_absorption_at_1_per_μm_eV": 2.18, "onset_above_band_gap_eV": 0.0, "onset_of_direct_absorption_at_10_per_μm_eV": 4.35, "direct_absorption_at_589_nm_per_μm": 0, "efficiency_of_an_ideal_solar_cell_0.5_μm_thick_by_direct_absorption_percent": 18.7}, "ground_state": {"method": "r²SCAN+rVV10", "program": "dft", "energy_above_hull_meV_per_atom": 49, "magnetic_order": "none"}, "notes_on_the_results": {"notes": ["Every transition is moved up by 0.74 eV, which makes the least direct gap 2.18 eV, as in HSE06. That is also its band gap.", "The transition across r²SCAN+rVV10's least direct gap, at Γ, is allowed: its Kane energy 2|p|²/m is 3.88 eV, as a mean over polarisations (5.8 across c and 0.00 along c). That is summed over the 2 transitions within about 0.03 eV of the lowest.", "Some polarisation reaches 1 per μm at 2.18 eV, and at 2.99 eV all of them do, a spread of 0.81 eV. By axis, it is first reached at 2.18 eV across c and 2.99 eV along c.", "Up to 9 eV, the mean ε₂, smoothed by 0.1 eV, has peaks of 0.82 at 2.4 eV, 1.6 at 4.6 eV and 8.4 at 7.8 eV.", "The mean index doesn't rise from 656 nm to 486, where it is 2.07 and 2.03, so it has no Abbe number.", "Sunlight (AM1.5G) offers 11.0 mA/cm² above the band gap of 2.18 eV, of which a film 500 nm thick on a mirror, with no reflection at its front, absorbs 10.8. With only the radiative loss of a perfect absorber with that gap, a film's efficiency would be 18.7%.", "Spin–orbit coupling, which is left out, narrows the least direct gap by 0.18 eV, and may move the onsets by as much. The absorption at 589 nm could then be much stronger."]}, "run_times": {"this_property": ["HSE06 single point with band energies (10 atoms, 64 k-points, bands at 1 k-point): 34 s on 16 vCPUs (Intel Xeon).", "r²SCAN+rVV10 single point with independent-particle optics (10 atoms, 64 k-points, 115 bands, k·p interpolation between the k-points): 54 s on 4 vCPUs (Intel Xeon).", "r²SCAN+rVV10 single point with independent-particle optics (10 atoms, 64 k-points, 1 k-point for the optics, 17 empty bands): 58 s on 4 vCPUs (Intel Xeon).", "Together these used 17 vCPU-minutes."]}}